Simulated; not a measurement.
{"formula": "Mn2Pd4Pt3", "space_group": "C2/m", "property": "plasma frequency and Fermi velocity", "method": {"name": "r²SCAN", "program": "The DFT code and BoltzTraP2 26.3.1", "known_error": "In our tests on 28 metals, its plasma frequencies missed the measured ones by 13% in the median and were mostly too high, most of all in the magnets Fe and FeSn, at 1.7 and 2.6 times the measured."}, "notes": ["The sums over the Fermi surface are at 300 K, without spin–orbit coupling. The plasma frequency is Drude's, unscreened. All electrons are taken to have one mean free path λ, which isn't calculated. Correlations that make electrons heavier are left out.", "These are the figures of the magnetic order that is given, and can change much with that order.", "The remaining notes are on the crystal's structure and ground state.", "r²SCAN can give a metal moments that are too large, or that the real one lacks, and can choose the wrong order."], "caution": "Some of these results are doubtful; see the notes after them.", "values": {"plasma_frequency_eV": 3.0, "rms_fermi_velocity_1e5_m_per_s": 2.45, "resistivity_times_mean_free_path_1e-16_ohm_m2": 17.0, "lowest_plasma_frequency_eV": 2.78, "highest_plasma_frequency_eV": 3.38, "resistivity_times_mean_free_path_along_best_axis_1e-16_ohm_m2": 14.7, "resistivity_times_mean_free_path_along_worst_axis_1e-16_ohm_m2": 20.5}, "structure": {"cell": {"a": 8.696, "b": 3.944, "c": 8.253, "beta": 107.93}, "sites": [["Mn", "4i", 0.335, 0, 0.7783], ["Pd", "4i", 0.0045, 0, 0.6685], ["Pd", "4i", 0.3328, 0, 0.1084], ["Pt", "2a", 0, 0, 0], ["Pt", "4i", 0.3317, 0, 0.4472]], "relaxed_in": "r²SCAN", "starting_structure": "a calculated one from the Alexandria database"}, "ground_state": {"method": "r²SCAN", "program": "dft", "energy_above_hull_meV_per_atom": 34, "magnetic_order": "antiferromagnetic"}, "notes_on_the_results": {"notes": ["The plasma frequency is 3.38 eV at 7° from c, 2.81 along b and 2.78 at 7° from the normal to the bc plane, with a root mean square of 3.00. On their own k-mesh, these sums have 0.86 states per eV and atom at the Fermi level.", "The resistivity times λ is 14.7 × 10⁻¹⁶ Ω m² at 2° from the normal to the ab plane, 16.8 along b and 20.5 at 2° from a, with a harmonic mean of 17.0.", "A check of the slopes at some points suggests that the interpolation makes the plasma frequency about 4% too low."]}, "run_times": {"this_property": ["r²SCAN single point with band energies, 36 runs (9 atoms, 675 k-points, spin-polarised): from 39 s (bands at 164 k-points) to 2.2 min (bands at 511 k-points) on 16 vCPUs, summing to 44 min.", "BoltzTraP2, band interpolation and Boltzmann transport, 3 runs (9 atoms): from 9 s (14 bands, 164 irreducible k-points) to 19 s (16 bands, 1,214 irreducible k-points) on 4 vCPUs (AMD EPYC), summing to 40 s.", "BoltzTraP2, band interpolation and Boltzmann transport, 2 runs (9 atoms, 16 bands): 46 s (3,588 irreducible k-points) and 6.9 min (10,226 irreducible k-points) on 32 vCPUs (AMD EPYC).", "Together these used 16 vCPU-hours."]}}